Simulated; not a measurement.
{"formula": "CsPuNbO6", "space_group": "Imma", "property": "altermagnetism and spin splitting", "method": {"name": "r²SCAN+U (U = 1 eV on Pu)", "program": "dft", "known_error": "Its classing of a given order agreed with a second analysis for all 137 antiferromagnets in our tests, so it is as sure as the calculated order and structure."}, "notes": ["The values leave out spin–orbit coupling.", "The remaining notes are on the crystal's structure and ground state.", "The moments on plutonium are the spins alone, without the orbital moment, which opposes the spin and is usually as large or larger. The real moments on plutonium, and their order, may be quite different, or they may vanish.", "With spin–orbit coupling a gap in r²SCAN+U is usually too narrow, so it needn't be nearer the real one than the gap without.", "r²SCAN+U can choose the wrong magnetic order, or give one to a crystal that really has none."], "caution": "The crystal's structure or ground state is in some doubt; see the notes after the results.", "values": {"is_altermagnet": false, "largest_spin_moment_within_a_sphere_μB": 2.12, "best_other_order_less_best_altermagnet_meV_per_magnetic_atom": -3.1}, "structure": {"cell": {"a": 7.42, "b": 7.749, "c": 10.738}, "sites": [["Cs", "4e", 0, 0.25, 0.6198], ["Pu", "4a", 0, 0, 0], ["Nb", "4c", 0.25, 0.25, 0.25], ["O", "4e", 0, 0.25, 0.3066], ["O", "4e", 0, 0.25, 0.9251], ["O", "16j", 0.1931, 0.0656, 0.1264]], "relaxed_in": "r²SCAN+U (U = 1 eV on Pu)", "starting_structure": "a calculated one from the Alexandria database"}, "ground_state": {"method": "r²SCAN+U", "program": "dft", "energy_above_hull_meV_per_atom": 82, "magnetic_order": "antiferromagnetic"}, "notes_on_the_results": {"notes": ["In the calculated order, spins are opposed in all of the Pu–Pu pairs at 3.87 Å. The real crystal's pattern can be another.", "It isn't an altermagnet, since a translation takes one spin's atoms to the other's, which makes the two spins' bands the same at every k-point. Of the orders that were searched, the best altermagnet lies 3.1 meV per Pu higher. That compares the best order of each sort on the structure and k-points of the search's rougher runs, and so leaves out what each gains by relaxing.", "The remaining notes are on the crystal's structure and ground state.", "The ground state's band edges weren't searched for again with spin–orbit coupling, so its gap with that may be too wide."]}}